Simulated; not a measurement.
{"formula": "Sm2Ta2O7Cl2", "space_group": "C2/m", "property": "large polarons", "method": {"name": "r²SCAN, by Fröhlich's model and Feynman's solution of it, from the band masses, the Born charges and the vibrations at Γ", "program": "our DFT code", "known_error": "In our tests on six simple semiconductors and halides, the electrons' coupling lay within 20% of the value that follows from measurements in five (listed by Devreese, arXiv:cond-mat/0004497) and was half of it in CuCl (whose measured phonon we took from memory), and holes, edges of d or f bands and compounds of Pb, Bi or Po weren't tested; none of those tests used our PAW files with 4f in the core."}, "notes": ["Spin–orbit coupling is left out. Where an edge is made of the levels of Ta, other than s levels, it can change that carrier's mass severalfold, and the other values change with the mass.", "With 4f held in the core, the band edges are those of the other electrons, and the real crystal may have a 4f level between them.", "Masses are in electron masses, at the polar phonons' energy from each band edge, and α is the Fröhlich coupling. The model leaves out short-range forces, which can trap a carrier whatever its α.", "Here k is in the reciprocal vectors of the cell that is given.", "The remaining notes are on the crystal's structure and ground state.", "Sm is calculated as trivalent, with its 4f electrons held in the core, so their moment and levels are left out. Its PAW file is pslibrary's, regenerated with an added f projector that was set by agreement with VASP.", "Sm's empty 4f level may really lie below the conduction band, and narrow the gap.", "The gap in r²SCAN is usually too narrow, unless a real 4f level lies inside it.", "The ground state's values with spin–orbit coupling are our DFT code's without it, plus the changes that VASP finds in r²SCAN, since our DFT code can't add it with our PAW files that hold 4f electrons in the core."], "structure": {"cell": {"a": 15.309, "b": 3.902, "c": 6.87, "beta": 113.84}, "sites": [["Sm", "4i", 0.3071, 0, 0.3369], ["Ta", "4i", 0.0348, 0, 0.2994], ["O", "2a", 0, 0, 0], ["O", "4i", 0.0819, 0, 0.6547], ["O", "4i", 0.1761, 0, 0.4333], ["O", "4i", 0.4532, 0, 0.6592], ["Cl", "4i", 0.3211, 0, 0.9342]], "relaxed_in": "r²SCAN", "starting_structure": "a calculated one from the Materials Project"}, "values": {"electron_frohlich_coupling": 4.41, "electron_polaron_binding_meV": 322, "electron_polaron_mass_m_e": null, "hole_frohlich_coupling": null, "hole_polaron_binding_meV": null, "hole_polaron_mass_m_e": null, "mean_longitudinal_polar_phonon_meV": 69}, "ground_state": {"method": "r²SCAN", "program": "our DFT code", "energy_above_hull_meV_per_atom": 0, "magnetic_order_without_4f_moments": "none"}, "notes_on_the_results": {"notes": ["ε∞ is 4.51 and ε₀ is 22.5, and 1/ε∞ − 1/ε₀, as a mean over directions, is 0.174. The longitudinal polar modes that screen most lie between 36 and 107 meV.", "Electrons, at the zone-boundary point k = (1, 0, 0): the conductivity mass is 2.6, and α uses ⟨√m⟩² = 3.2. Summed over the polar modes, α is 4.41, and with a mean phonon of 68 meV the length √(ħ/2mω) is 4.2 Å. The polaron is bound by 322 meV, and its mass is 15. With the band's anisotropy, the coupling adds to the polaron's mass, to first order, as α = 6.56 would in a round band. By direction and band, the masses run from about 0.93 to 45 or more, so one mass stands for them only roughly. The polaron's mass counts as no value, since at so strong a coupling it rises steeply with any error in α, and the carrier may trap itself. Many carriers would lie further from the edge than the band was followed, so the conductivity mass and the polaron's mass are rough. Another valley at a point near k = (1, 0.08, −0.5), 0.08 eV further from the gap, is left out.", "Holes, at the zone-boundary point k = (1, 0, −0.5): the conductivity mass is 3.0, and α uses ⟨√m⟩² = 2.9. Summed over the polar modes, α is 4.25, and with a mean phonon of 69 meV the length √(ħ/2mω) is 4.4 Å. The polaron is bound by 311 meV, and its mass is 9.9. With the band's anisotropy, the coupling adds to the polaron's mass, to first order, as α = 4.94 would in a round band. By direction and band, the masses run from about 1.4 to 12 or more, so one mass stands for them only roughly. So heavy a carrier, with so short a length, may really be a small polaron, which this model doesn't describe. Many carriers would lie further from the edge than the band was followed, so the conductivity mass and the polaron's mass are rough. None of these numbers for the holes counts as a value, since in r²SCAN another valley at a point near k = (0, 0.47, 0), or a flat stretch of the band, lies within 0.05 eV of their edge, and the model leaves that out.", "Each band within 0.12 eV of an edge is calculated out to 0.4 Å⁻¹ from it, and interpolated smoothly between the calculated directions. The conductivity mass is from the carriers' mean squared speed in those bands, by Boltzmann's weights. Their kT is set to two fifths of the phonons' energy, so that a parabolic band's current would be carried at that energy.", "For the coupling and the range of masses, a band is taken as a parabola in each direction, which understates α and the polaron's mass where it flattens further out. Where it doesn't reach the phonons' energy, the parabola is fitted where it comes nearest to that, and is rough. In the coupling, a split-off band counts by its Boltzmann factor at 300 K, or is left out if it's over 0.04 eV away and flat in some direction. A polaron's mass is the conductivity mass times the factor that Feynman's whole solution gives for the ellipsoid that best fits its band."]}, "run_times": {"this_property": ["Our DFT code, r²SCAN DFPT Γ-point phonons, permittivity and Born charges with their ground state (13 atoms, 48 k-points, 96-point k-mesh for the field's response in a reduced basis, 720-point k-mesh for the sum of the electric susceptibility): 3.2 min on 16 vCPUs (AMD EPYC).", "Our DFT code, r²SCAN single point with band energies, 2 runs (13 atoms, 48 k-points, bands at 98 k-points): 9 to 12 s each on 16 vCPUs (Intel Xeon).", "Our DFT code, r²SCAN single point with band energies, 5 runs (13 atoms, 48 k-points): from 9 s (bands at 8 k-points) to 14 s (bands at 20 k-points) on 4 vCPUs (Intel Xeon), summing to 58 s.", "Together these used 60 vCPU-minutes."]}}